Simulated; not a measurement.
{"formula": "LiAlP2Se6", "space_group": "C2", "property": "electric field gradients and quadrupole couplings", "method": {"name": "r²SCAN+rVV10", "program": "dft", "known_error": "In our tests on 74 crystals, 83 quadrupole couplings of various elements lay typically 10% from the measured ones, and within 25% four times in five, though small ones can be far off."}, "notes": ["The gradients are for atoms at rest. Vzz is the tensor's principal value of largest size. A coupling is the size of eQVzz/h, for the isotope's tabulated quadrupole moment Q (Stone, IAEA, INDC(NDS)-0833, 2021). A site's number counts its element's sites in the structure's order.", "The remaining notes are on the crystal's structure and ground state.", "The gap in r²SCAN+rVV10 is typically 20 to 30% too narrow, by our tests."], "structure": {"cell": {"a": 6.278, "b": 10.882, "c": 7.049, "beta": 106.73}, "sites": [["Li", "2a", 0, 0, 0], ["Al", "2a", 0, 0.6659, 0], ["P", "4c", 0.053, 0.3329, 0.1631], ["Se", "4c", 0.2301, 0.5078, 0.249], ["Se", "4c", 0.2327, 0.6702, 0.7534], ["Se", "4c", 0.2424, 0.8205, 0.2474]], "relaxed_in": "r²SCAN+rVV10", "starting_structure": "a guess, made by putting other elements into another crystal's structure, and relaxing or resizing it with learned potentials"}, "values": {"sites": {"Li": {"Vzz_1e21_V_per_m2": -0.022, "asymmetry": 0.22, "isotope": "7Li", "quadrupole_coupling_size_MHz": 0.021, "highest_NQR_line_MHz": 0.011}, "Al": {"Vzz_1e21_V_per_m2": -0.4, "asymmetry": 0.25, "Vzz_axis": "at 40° to its shortest bond (to Se)", "isotope": "27Al", "quadrupole_coupling_size_MHz": 1.42, "highest_NQR_line_MHz": 0.42}, "P": {"Vzz_1e21_V_per_m2": -0.149, "asymmetry": 0.62}, "Se1": {"Vzz_1e21_V_per_m2": 46.2, "asymmetry": 0.38}, "Se2": {"Vzz_1e21_V_per_m2": 46.5, "asymmetry": 0.38}, "Se3": {"Vzz_1e21_V_per_m2": 46.3, "asymmetry": 0.37}}}, "ground_state": {"method": "r²SCAN+rVV10", "program": "dft", "energy_above_hull_meV_per_atom": 0, "magnetic_order": "none"}, "notes_on_the_results": {"notes": ["By Löwdin's projections, Al's p orbital along the axis of Vzz holds 0.60 electrons, and the two across it 0.60 each on average. These counts move charge from anions to cations, so they compare only between sites with like neighbours, and to about 0.03 electron. In our tests an imbalance of under 0.2 electron followed the gradient poorly."]}, "run_times": {"this_property": ["r²SCAN+rVV10 single point with electric field gradients (10 atoms, 180 k-points): 8 s on 16 vCPUs (AMD EPYC).", "r²SCAN+rVV10 single point (10 atoms, 180 k-points): 14 s on 16 vCPUs (AMD EPYC).", "Together these used 5.9 vCPU-minutes."]}}